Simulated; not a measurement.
{"formula": "LaAuIn2", "space_group": "Cmcm", "property": "electric field gradients and quadrupole couplings", "method": {"name": "r²SCAN", "program": "dft", "known_error": "These runs use's own PAW data, which differ from the ground state's."}, "notes": ["The gradients are for atoms at rest. Vzz is the tensor's principal value of largest size. A coupling is the size of eQVzz/h, for the isotope's tabulated quadrupole moment Q (Stone, IAEA, INDC(NDS)-0833, 2021).", "Spin–orbit coupling is left out, which can move the gradients at and beside Au and In. In our tests it moved some heavy elements' by next to nothing, and Bi's in Bi₂Se₃ by over half."], "caution": "Some of these results are doubtful; see the notes after them.", "structure": {"cell": {"a": 4.793, "b": 11.162, "c": 7.385}, "sites": [["La", "4c", 0, 0.0854, 0.25], ["Au", "4c", 0, 0.7964, 0.25], ["In", "8f", 0, 0.3698, 0.0498]], "relaxed_in": "r²SCAN", "starting_structure": "a calculated one from the Alexandria database"}, "values": {"sites": {"La": {"Vzz_1e21_V_per_m2": 6.49, "asymmetry": 0.23, "isotope": "139La", "quadrupole_coupling_size_MHz": 32.3, "highest_NQR_line_MHz": 6.89}, "Au": {"Vzz_1e21_V_per_m2": 6.4, "asymmetry": 0.43, "Vzz_axis": "along c", "isotope": "197Au", "quadrupole_coupling_size_MHz": 84.6, "highest_NQR_line_MHz": 43.6}, "In": {"Vzz_1e21_V_per_m2": 4.78, "asymmetry": 0.16, "isotope": "115In", "quadrupole_coupling_size_MHz": 89.2, "highest_NQR_line_MHz": 14.8}}}, "ground_state": {"method": "r²SCAN", "program": "dft", "energy_above_hull_meV_per_atom": 19, "magnetic_order": "none"}, "notes_on_the_results": {"notes": ["By Löwdin's projections in the DFT code, Au's d orbitals hold 9.57 electrons, and dxy + dx²−y² − (dxz + dyz)/2 − dz² is 0.00, with z along the axis of Vzz. These counts move charge from anions to cations, so they compare only between sites with like neighbours, and to about 0.03 electron. A positive imbalance makes Vzz more positive, but uneven p orbitals, which aren't counted, often outweigh it.", "The gradient at Au is less sure than the known error says. Those of linear gold(I) were 11 to 38% too small, and those of square-planar gold(III) up to 1.9 mm/s off, most of all where the measured one is near zero.", "At La and In, a coarser mesh of k-points may change the gradient by up to a quarter, or by 0.04 × 10²¹ V/m² where it is small."]}, "run_times": {"this_property": ["r²SCAN single point with electric field gradients (8 atoms, 2,160 k-points): 97 s on 4 vCPUs (Intel Xeon).", "r²SCAN single point with electric field gradients on a coarser k-mesh as a check (8 atoms, 960 k-points): 2.2 min on 4 vCPUs (Intel Xeon).", "r²SCAN single point (8 atoms, 540 k-points): 44 s on 4 vCPUs (Intel Xeon).", "Together these used 18 vCPU-minutes."]}}